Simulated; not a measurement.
{"formula": "La2GdAuO6", "space_group": "P-1", "property": "magnetic ground state among collinear orders", "method": {"name": "r²SCAN", "program": "dft", "known_error": "On compounds whose moments are Gd's in our tests, it told rightly whether a magnet has a net moment or is an antiferromagnet in 74 of 88, and gave a net moment to 14 of the 68 antiferromagnets. Its competing phases and elements may have used any of our builds. Put on one zero, their energies agreed within 0.13 meV per atom in nine of ten, but about one magnetic run in fifty ended in another state."}, "notes": ["The moments are spins alone, and a site's is that within a sphere whose radius is about 0.4 of its atom's shortest bond.", "The values with spin–orbit coupling rest on a further run, with no atom moved and the spins started along c. All the others leave it out.", "The gap in r²SCAN is typically 20 to 30% too narrow, by our tests."], "caution": "Some of these results are doubtful; see the notes after them.", "structure": {"cell": {"a": 3.769, "b": 5.694, "c": 7.332, "alpha": 89.88, "beta": 78.12, "gamma": 89.35}, "sites": [["La", "2i", 0.3967, 0.5285, 0.2657], ["Gd", "1a", 0, 0, 0], ["Au", "1b", 0, 0, 0.5], ["O", "2i", 0.1138, 0.1885, 0.7111], ["O", "2i", 0.1561, 0.7006, 0.6091], ["O", "2i", 0.4825, 0.249, 0.0238]], "relaxed_in": "r²SCAN", "starting_structure": "a calculated one from the Open Quantum Materials Database"}, "values": {"magnetic_order": "antiferromagnetic", "kind_of_order_is_decided_in_this_method": true, "net_moment_μB_per_formula_unit": 0.0, "site_moments_μB": {"Gd": [6.87, -6.87]}, "with_spin_orbit": {"sizes_of_spin_moments_μB": {"Gd": 6.84}}, "without_it_on_the_same_k_points": {"sizes_of_spin_moments_μB": {"Gd": 6.87}}, "list_of_orders": [{"order": "the ground state's order (spins opposed in all of the Gd–Gd pairs at 3.77 Å, all at 5.69 Å and all at 7.33 Å)", "energy_meV_per_magnetic_atom": -1.6}, {"order": "spins opposed in all of the Gd–Gd pairs at 3.77 Å, all at 5.69 Å and none at 7.33 Å", "energy_meV_per_magnetic_atom": -1.6}, {"order": "spins opposed in all of the Gd–Gd pairs at 3.77 Å, none at 5.69 Å and all at 7.33 Å", "energy_meV_per_magnetic_atom": -1.6}, {"order": "spins opposed in all of the Gd–Gd pairs at 3.77 Å, none at 5.69 Å and none at 7.33 Å", "energy_meV_per_magnetic_atom": -1.6}, {"order": "parallel spins", "energy_meV_per_magnetic_atom": 0}]}, "ground_state": {"method": "r²SCAN", "program": "dft", "energy_above_hull_meV_per_atom": 20}, "notes_on_the_results": {"notes": ["By their coarse meshes of k-points, the list's energies can be several meV off.", "Spins are opposed in all of the Gd–Gd pairs at 3.77 Å. The spins form alternating (111) layers, 3.1 Å apart.", "This is the lowest state found from eight collinear starts. The list's distances and energies, per Gd, are from rougher runs with fewer k-points, on the structure relaxed from parallel spins. With the full k-points, and relaxed only where that promised a gain, this state lies 1.6 meV per Gd below parallel spins. Relaxing this order promised next to no gain, so its structure is the one to which the parallel start relaxed. The list leaves out further states, from −0.1 up."]}}